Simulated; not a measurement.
{"formula": "GaPSeS3", "space_group": "P1", "property": "Raman spectrum", "method": {"name": "harmonic modes at Γ, from force constants, Born charges and Raman tensors by perturbation theory in r²SCAN, with Placzek's formula for a powder's areas at 532 nm and 300 K, off resonance", "program": "The DFT code, with our own scripts for the modes, their symmetries and their areas", "known_error": "In our tests on 40 insulators, half of 110 measured Raman lines were met within 1.4%, and nine in ten within 7%; the line of largest area was the one that is measured strongest in 8 of 10 crystals (whose spectra we took from memory), and no efficiency was set against a measured one."}, "notes": ["Strongest means of largest area. Widths aren't calculated, and a narrow line may stand taller.", "Only a few kinds of bond are examined in naming a mode's motion, so it may also stretch others.", "Stability away from Γ wasn't calculated.", "The remaining notes are on the crystal's structure and ground state.", "The gap in r²SCAN is typically 20 to 30% too narrow, by our tests."], "caution": "Some of these results are doubtful; see the notes after them.", "values": {"lines_allowed_by_symmetry": 15, "strongest_line_cm-1": 225, "strongest_line_percent_of_area": 28, "strongest_line_efficiency_1e-9_per_cm_per_sr": 1000, "total_efficiency_1e-9_per_cm_per_sr": 3600, "lines": [{"frequency_cm-1": 77, "symmetry": "A", "area_percent_of_strongest": 41, "kinetic_energy_and_motion": "Se 55%, S 30%"}, {"frequency_cm-1": 100, "symmetry": "A", "area_percent_of_strongest": 24, "kinetic_energy_and_motion": "S 81%"}, {"frequency_cm-1": 135, "symmetry": "A", "area_percent_of_strongest": 17, "kinetic_energy_and_motion": "S 46%, Ga 33%, Se 19%"}, {"frequency_cm-1": 159, "symmetry": "A", "area_percent_of_strongest": 17, "kinetic_energy_and_motion": "S 76%, Ga 22%"}, {"frequency_cm-1": 170, "symmetry": "A", "area_percent_of_strongest": 24, "kinetic_energy_and_motion": "Ga 34%, Se 31%, S 27%"}, {"frequency_cm-1": 191, "symmetry": "A", "area_percent_of_strongest": 20, "kinetic_energy_and_motion": "S 47%, Ga 28%, P 23%"}, {"frequency_cm-1": 225, "symmetry": "A", "area_percent_of_strongest": 100, "kinetic_energy_and_motion": "Se 48%, S 33%, Ga 15%"}, {"frequency_cm-1": 240, "symmetry": "A", "area_percent_of_strongest": 18, "kinetic_energy_and_motion": "S 46%, P 19%, Se 18%"}, {"frequency_cm-1": 298, "symmetry": "A", "area_percent_of_strongest": 65, "kinetic_energy_and_motion": "S 71%"}, {"frequency_cm-1": 331, "symmetry": "A", "area_percent_of_strongest": 6, "kinetic_energy_and_motion": "S 72%, Ga 16%"}, {"frequency_cm-1": 347, "symmetry": "A", "area_percent_of_strongest": 7, "kinetic_energy_and_motion": "S 78%, Ga 19%"}, {"frequency_cm-1": 369, "symmetry": "A", "area_percent_of_strongest": 15, "kinetic_energy_and_motion": "S 71%, P 17%"}, {"frequency_cm-1": 469, "symmetry": "A", "area_percent_of_strongest": 3, "kinetic_energy_and_motion": "P 56%, S 40%; stretches P–S"}, {"frequency_cm-1": 520, "symmetry": "A", "area_percent_of_strongest": 3, "kinetic_energy_and_motion": "P 60%, S 39%; stretches P–S"}, {"frequency_cm-1": 537, "symmetry": "A", "area_percent_of_strongest": 2, "kinetic_energy_and_motion": "P 61%, S 38%; stretches P–S"}], "optical_modes_by_where_symmetry_allows_them": {"Raman and infrared": "15A"}, "mean_electronic_permittivity": 5.47}, "structure": {"cell": {"a": 5.611, "b": 5.718, "c": 5.937, "alpha": 117.49, "beta": 118.06, "gamma": 90.1}, "sites": [["Ga", "1a", 0, 0, 0], ["P", "1a", 0.2567, 0.7616, 0.5057], ["Se", "1a", 0.8854, 0.4092, 0.2509], ["S", "1a", 0.1543, 0.0935, 0.7446], ["S", "1a", 0.3552, 0.8577, 0.2605], ["S", "1a", 0.5937, 0.6569, 0.7444]], "relaxed_in": "r²SCAN", "starting_structure": "a calculated one from the Open Quantum Materials Database"}, "ground_state": {"method": "r²SCAN", "program": "dft", "energy_above_hull_meV_per_atom": 3, "magnetic_order": "none"}, "notes_on_the_results": {"notes": ["The line at 298 cm⁻¹ is 65% as strong as the strongest, so the calculation's error could make them change places.", "In the vibration at 225 cm⁻¹, with the largest move of an atom taken as 0.1 Å, the first-order changes of length include +0.02 to +0.04 Å for Ga–S (2.30 to 2.31 Å long) and +0.14 Å for Ga–Se (2.41 Å long).", "For the three strongest lines, the sites with at least 15% of the kinetic energy are: Se (48%), S2 (24%) and Ga (15%) in the A line at 225 cm⁻¹; S1 (38%) and S3 (24%) in the A line at 298 cm⁻¹; Se (55%) and S2 (19%) in the A line at 77 cm⁻¹. An element's sites are numbered in the structure's order.", "With a least direct gap of only 2.78 eV in r²SCAN, the Raman strengths are rough, and in our test a gap of 1.2 eV gave ZnO the wrong strongest line. They grow fast as a gap narrows, so any error in the gap shows in them, and a laser of 2.33 eV that is near the real gap, or above it, gives other strengths, by resonance.", "Polar modes are given at their transverse frequencies, with only the Raman area that is scattered within about 15 cm⁻¹ of those. Their longitudinal and oblique waves scatter at other frequencies, up to 566 cm⁻¹, and are left out of the lines, the total and the shares."]}, "run_times": {"this_property": ["r²SCAN DFPT Γ-point phonons, permittivity and Born charges with their ground state (6 atoms, 120 k-points, further k-points of its own for the field's response): 30 s on 16 vCPUs (AMD EPYC).", "r²SCAN DFPT Raman tensors and χ⁽²⁾ with their ground state (6 atoms, 4×4×4 k-mesh, further k-points of its own for the field's response): 2.0 min on 16 vCPUs (AMD EPYC).", "Together these used 39 vCPU-minutes."]}}